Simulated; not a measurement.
{"formula": "PtGaSn", "space_group": "F-43m", "property": "plasma frequency and Fermi velocity", "method": {"name": "r²SCAN", "program": "The DFT code and BoltzTraP2 26.3.1", "known_error": "In our tests on 28 metals, its plasma frequencies missed the measured ones by 13% in the median and were mostly too high, most of all in the magnets Fe and FeSn, at 1.7 and 2.6 times the measured."}, "notes": ["BoltzTraP2 interpolated the bands from 120 irreducible k-points. The sums over the Fermi surface are at 300 K, without spin–orbit coupling. The plasma frequency is Drude's, unscreened. All electrons are taken to have one mean free path λ, which isn't calculated. Correlations that make electrons heavier are left out."], "values": {"plasma_frequency_eV": 7.17, "rms_fermi_velocity_1e5_m_per_s": 11.5, "resistivity_times_mean_free_path_1e-16_ohm_m2": 11.5}, "structure": {"cell": {"a": 6.213}, "sites": [["Pt", "4a", 0, 0, 0], ["Ga", "4c", 0.25, 0.25, 0.25], ["Sn", "4d", 0.75, 0.75, 0.75]], "relaxed_in": "r²SCAN", "starting_structure": "a calculated one from the Open Quantum Materials Database"}, "ground_state": {"method": "r²SCAN", "program": "dft", "energy_above_hull_meV_per_atom": 0, "magnetic_order": "none"}, "notes_on_the_results": {"notes": ["On their own k-mesh, these sums have 0.30 states per eV and atom at the Fermi level."]}, "run_times": {"this_property": ["r²SCAN single point with band energies, 3 runs (3 atoms, 9×9×9 k-mesh): from 6 s (bands at 56 k-points) to 15 s (bands at 320 k-points) on 4 vCPUs (AMD EPYC), summing to 31 s.", "BoltzTraP2, band interpolation and Boltzmann transport, 2 runs (3 atoms, 4 bands): 6 s (120 irreducible k-points) and 9 s (56 irreducible k-points) on 4 vCPUs (AMD EPYC).", "Together these used 3.1 vCPU-minutes."]}}